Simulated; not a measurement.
{"material": "amorphous Ta₀.₅Y₀.₅O₁.₂₂N₀.₅₂ on GaN", "family": "amorphous insulators on GaN and silicon carbide", "design": {"channel": "GaN", "host": "Ta", "guest": "Y", "share": 0.5, "nitrogen": 0.3}, "what": "one periodic stack of amorphous Ta₀.₅Y₀.₅O₁.₂₂N₀.₅₂ and GaN(0001), with two interfaces", "formula": "Ga120Ta19Y19H18N142O52", "method": "Quenched from the melt with the learned potential PET-MAD, and partly relaxed in r²SCAN with the channel's inner planes held. The barriers use this stack's line-up, HSE06 edges for the channel, and dielectric-dependent PBE0 edges for the vibrating glass. The channel is two mirrored halves, whose backs are capped with hydrogen and face each other across a gap.", "check_against_measurements": {"summary": "Barriers for holes were compared with 18 photoemission values from three groups, mostly of simple oxides on GaN. A change of insulator within one group's values was 0.63 eV off, against 1.03 eV for predicting no change, but among the metal oxides alone it was hardly better than predicting no change. Barriers for electrons failed the same check (1.6 eV off, no better than no change), and oxynitrides, the interface's own dipole and the other properties are unchecked.", "properties": {"barrier for holes": {"bar": "missed, with an error in a change of 0.63 eV, where 0.5 was allowed and predicting no change gives 1.03", "least_change_taken_as_resolved": "0.65 eV"}}, "failed": {"barrier for electrons": "an error in a change of 1.63 eV, against a bar of 0.50 and 1.60 for predicting no change"}}, "known_limit": "Against 12 measured cases on GaN and SiC, ten of this method's conduction edges were within about 0.8 eV, as often high as low. MgO's was about 3 eV too low, and that of an oxide of Al and Ti 1.5 eV too high. So a change in the barrier for electrons between insulators was no better than predicting none.", "caveats": ["By our own rule, a cell is partly crystallised if its cations' strongest Bragg peak is over half a perfect crystal's. Glassy ones have 0.15 to 0.4 of it, and some lie between.", "The hybrid's gaps of these glasses can miss those of real films by about 2 eV either way. Silica's is 9.9 eV against a measured 8.9 (Afanas'ev and Stesmans, 2000), and MgO's barriers on GaN are 2.3 eV for holes and 0.1 for electrons, against a measured 1.2 and 2.8 (Supardan and colleagues, 2019)."], "against_photoemission": "This very pair wasn't compared. In the check's Ta₂O₅ on GaN, the insulator's conduction edge over the channel's valence edge is 0.78 eV above one group's measured value, and the barrier for holes is 0.44 eV above one group's measured value. Nitrogen moves the valence edge, and this design may miss by another amount.", "quench_ps": 13.8, "partly_crystallised": false, "strongest_bragg_peak_of_the_cations": 0.284, "barriers_ev": {"electrons": 0.92, "holes": 0.081}, "r2scan_gap_at_one_k_point_ev": 2.132, "largest_force_left_ev_angstrom": 0.214, "structure_from_learned_potential": {"lattice_angstrom": [[9.567, 5.524, 0.0], [-9.567, 5.524, 0.0], [0.0, 0.0, 45.694]], "sites_fractional": [["Ga", 0.9975, 0.5005, 0.6148], ["Ga", 0.1639, 0.8294, 0.6145], ["Ga", 0.9971, 0.9945, 0.6168], ["Ga", 0.1593, 0.3319, 0.6123], ["Ga", 0.3312, 0.6619, 0.6136], ["Ga", 0.3271, 0.159, 0.6085], ["Ga", 0.4901, 0.4895, 0.6151], ["Ga", 0.6586, 0.8281, 0.6183], ["Ga", 0.4968, 0.9952, 0.6143], ["Ga", 0.6677, 0.3289, 0.6103], ["Ga", 0.8209, 0.6562, 0.6145], ["Ga", 0.8299, 0.1618, 0.6127], ["N", 0.1649, 0.6645, 0.6005], ["N", 0.3294, 0.9914, 0.5984], ["N", 0.1575, 0.1627, 0.5995], ["N", 0.3296, 0.4954, 0.5994], ["N", 0.4975, 0.829, 0.6006], ["N", 0.4982, 0.3283, 0.5992], ["N", 0.6564, 0.6614, 0.6017], ["N", 0.8287, 0.9927, 0.6019], ["N", 0.6629, 0.1588, 0.5991], ["N", 0.8331, 0.4996, 0.5988], ["N", 0.9939, 0.8265, 0.6018], ["N", 0.993, 0.3315, 0.5995], ["Ga", 0.1665, 0.6666, 0.5575], ["Ga", 0.333, 0.9976, 0.5563], ["Ga", 0.1639, 0.1658, 0.5568], ["Ga", 0.3335, 0.4998, 0.557], ["Ga", 0.5005, 0.8328, 0.5578], ["Ga", 0.5003, 0.3339, 0.5564], ["Ga", 0.6651, 0.6666, 0.5582], ["Ga", 0.8325, 0.9981, 0.5583], ["Ga", 0.666, 0.1649, 0.5566], ["Ga", 0.8346, 0.5011, 0.5567], ["Ga", 0.9994, 0.8327, 0.5581], ["Ga", 0.9989, 0.3335, 0.5569], ["N", 0.0, 0.5, 0.5432], ["N", 0.1667, 0.8333, 0.5432], ["N", 0.0, 0.0, 0.5432], ["N", 0.1667, 0.3333, 0.5432], ["N", 0.3333, 0.6667, 0.5432], ["N", 0.3333, 0.1667, 0.5432], ["N", 0.5, 0.5, 0.5432], ["N", 0.6667, 0.8333, 0.5432], ["N", 0.5, 0.0, 0.5432], ["N", 0.6667, 0.3333, 0.5432], ["N", 0.8333, 0.6667, 0.5432], ["N", 0.8333, 0.1667, 0.5432], ["Ga", 0.0, 0.5, 0.5004], ["Ga", 0.1667, 0.8333, 0.5004], ["Ga", 0.0, 0.0, 0.5004], ["Ga", 0.1667, 0.3333, 0.5004], ["Ga", 0.3333, 0.6667, 0.5004], ["Ga", 0.3333, 0.1667, 0.5004], ["Ga", 0.5, 0.5, 0.5004], ["Ga", 0.6667, 0.8333, 0.5004], ["Ga", 0.5, 0.0, 0.5004], ["Ga", 0.6667, 0.3333, 0.5004], ["Ga", 0.8333, 0.6667, 0.5004], ["Ga", 0.8333, 0.1667, 0.5004], ["N", 0.1667, 0.6667, 0.4863], ["N", 0.3333, 1.0, 0.4863], ["N", 0.1667, 0.1667, 0.4863], ["N", 0.3333, 0.5, 0.4863], ["N", 0.5, 0.8333, 0.4863], ["N", 0.5, 0.3333, 0.4863], ["N", 0.6667, 0.6667, 0.4863], ["N", 0.8333, 1.0, 0.4863], ["N", 0.6667, 0.1667, 0.4863], ["N", 0.8333, 0.5, 0.4863], ["N", 0.0, 0.8333, 0.4863], ["N", 1.0, 0.3333, 0.4863], ["Ga", 0.1667, 0.6667, 0.4435], ["Ga", 0.3333, 1.0, 0.4435], ["Ga", 0.1667, 0.1667, 0.4435], ["Ga", 0.3333, 0.5, 0.4435], ["Ga", 0.5, 0.8333, 0.4435], ["Ga", 0.5, 0.3333, 0.4435], ["Ga", 0.6667, 0.6667, 0.4435], ["Ga", 0.8333, 1.0, 0.4435], ["Ga", 0.6667, 0.1667, 0.4435], ["Ga", 0.8333, 0.5, 0.4435], ["Ga", 0.0, 0.8333, 0.4435], ["Ga", 1.0, 0.3333, 0.4435], ["N", 0.0, 0.5, 0.4295], ["N", 0.1667, 0.8333, 0.4295], ["N", 0.0, 0.0, 0.4295], ["N", 0.1667, 0.3333, 0.4295], ["N", 0.3333, 0.6667, 0.4295], ["N", 0.3333, 0.1667, 0.4295], ["N", 0.5, 0.5, 0.4295], ["N", 0.6667, 0.8333, 0.4295], ["N", 0.5, 0.0, 0.4295], ["N", 0.6667, 0.3333, 0.4295], ["N", 0.8333, 0.6667, 0.4295], ["N", 0.8333, 0.1667, 0.4295], ["Ga", 0.0, 0.5, 0.3867], ["Ga", 0.1667, 0.8333, 0.3867], ["Ga", 0.0, 0.0, 0.3867], ["Ga", 0.1667, 0.3333, 0.3867], ["Ga", 0.3333, 0.6667, 0.3867], ["Ga", 0.3333, 0.1667, 0.3867], ["Ga", 0.5, 0.5, 0.3867], ["Ga", 0.6667, 0.8333, 0.3867], ["Ga", 0.5, 0.0, 0.3867], ["Ga", 0.6667, 0.3333, 0.3867], ["Ga", 0.8333, 0.6667, 0.3867], ["Ga", 0.8333, 0.1667, 0.3867], ["N", 0.1667, 0.6667, 0.3727], ["N", 0.3333, 1.0, 0.3727], ["N", 0.1667, 0.1667, 0.3727], ["N", 0.3333, 0.5, 0.3727], ["N", 0.5, 0.8333, 0.3727], ["N", 0.5, 0.3333, 0.3727], ["N", 0.6667, 0.6667, 0.3727], ["N", 0.8333, 1.0, 0.3727], ["N", 0.6667, 0.1667, 0.3727], ["N", 0.8333, 0.5, 0.3727], ["N", 0.0, 0.8333, 0.3727], ["N", 1.0, 0.3333, 0.3727], ["H", 0.3333, 1.0, 0.3503], ["H", 0.1667, 0.1667, 0.3503], ["H", 0.3333, 0.5, 0.3503], ["H", 0.5, 0.8333, 0.3503], ["H", 0.6667, 0.6667, 0.3503], ["H", 0.6667, 0.1667, 0.3503], ["H", 0.8333, 0.5, 0.3503], ["H", 0.0, 0.8333, 0.3503], ["H", 1.0, 0.3333, 0.3503], ["Ga", 0.9983, 0.5014, 0.0071], ["Ga", 0.164, 0.838, 0.998], ["Ga", 0.9985, 0.0009, 0.9994], ["Ga", 0.1679, 0.3331, 0.9998], ["Ga", 0.3348, 0.6716, 0.9985], ["Ga", 0.3314, 0.1701, 0.9973], ["Ga", 0.5037, 0.5072, 0.9996], ["Ga", 0.67, 0.838, 0.0024], ["Ga", 0.5015, 0.0044, 0.9991], ["Ga", 0.6629, 0.3345, 0.9995], ["Ga", 0.8364, 0.6699, 0.9985], ["Ga", 0.8293, 0.1694, 0.0003], ["N", 0.166, 0.671, 0.0131], ["N", 0.3326, 0.0024, 0.0125], ["N", 0.1658, 0.1676, 0.0139], ["N", 0.3335, 0.504, 0.013], ["N", 0.4994, 0.8366, 0.014], ["N", 0.4991, 0.3377, 0.0133], ["N", 0.6706, 0.6693, 0.0145], ["N", 0.8353, 0.0068, 0.0147], ["N", 0.6636, 0.1696, 0.0146], ["N", 0.8299, 0.4987, 0.0141], ["N", 0.0017, 0.8366, 0.014], ["N", 0.0007, 0.3349, 0.0143], ["Ga", 0.1686, 0.6695, 0.057], ["Ga", 0.3334, 0.0009, 0.0558], ["Ga", 0.1669, 0.1662, 0.0563], ["Ga", 0.3337, 0.5006, 0.0562], ["Ga", 0.5, 0.8343, 0.0567], ["Ga", 0.4993, 0.3335, 0.0561], ["Ga", 0.6673, 0.6665, 0.0568], ["Ga", 0.8344, 0.001, 0.057], ["Ga", 0.6658, 0.1668, 0.0569], ["Ga", 0.8308, 0.4998, 0.0574], ["Ga", 0.0006, 0.834, 0.0564], ["Ga", 0.0002, 0.3318, 0.0575], ["N", 0.0, 0.5, 0.0708], ["N", 0.1667, 0.8333, 0.0708], ["N", 0.0, 0.0, 0.0708], ["N", 0.1667, 0.3333, 0.0708], ["N", 0.3333, 0.6667, 0.0708], ["N", 0.3333, 0.1667, 0.0708], ["N", 0.5, 0.5, 0.0708], ["N", 0.6667, 0.8333, 0.0708], ["N", 0.5, 0.0, 0.0708], ["N", 0.6667, 0.3333, 0.0708], ["N", 0.8333, 0.6667, 0.0708], ["N", 0.8333, 0.1667, 0.0708], ["Ga", 0.0, 0.5, 0.1137], ["Ga", 0.1667, 0.8333, 0.1137], ["Ga", 0.0, 0.0, 0.1137], ["Ga", 0.1667, 0.3333, 0.1137], ["Ga", 0.3333, 0.6667, 0.1137], ["Ga", 0.3333, 0.1667, 0.1137], ["Ga", 0.5, 0.5, 0.1137], ["Ga", 0.6667, 0.8333, 0.1137], ["Ga", 0.5, 0.0, 0.1137], ["Ga", 0.6667, 0.3333, 0.1137], ["Ga", 0.8333, 0.6667, 0.1137], ["Ga", 0.8333, 0.1667, 0.1137], ["N", 0.1667, 0.6667, 0.1277], ["N", 0.3333, 1.0, 0.1277], ["N", 0.1667, 0.1667, 0.1277], ["N", 0.3333, 0.5, 0.1277], ["N", 0.5, 0.8333, 0.1277], ["N", 0.5, 0.3333, 0.1277], ["N", 0.6667, 0.6667, 0.1277], ["N", 0.8333, 1.0, 0.1277], ["N", 0.6667, 0.1667, 0.1277], ["N", 0.8333, 0.5, 0.1277], ["N", 0.0, 0.8333, 0.1277], ["N", 1.0, 0.3333, 0.1277], ["Ga", 0.1667, 0.6667, 0.1705], ["Ga", 0.3333, 1.0, 0.1705], ["Ga", 0.1667, 0.1667, 0.1705], ["Ga", 0.3333, 0.5, 0.1705], ["Ga", 0.5, 0.8333, 0.1705], ["Ga", 0.5, 0.3333, 0.1705], ["Ga", 0.6667, 0.6667, 0.1705], ["Ga", 0.8333, 1.0, 0.1705], ["Ga", 0.6667, 0.1667, 0.1705], ["Ga", 0.8333, 0.5, 0.1705], ["Ga", 0.0, 0.8333, 0.1705], ["Ga", 1.0, 0.3333, 0.1705], ["N", 0.0, 0.5, 0.1845], ["N", 0.1667, 0.8333, 0.1845], ["N", 0.0, 0.0, 0.1845], ["N", 0.1667, 0.3333, 0.1845], ["N", 0.3333, 0.6667, 0.1845], ["N", 0.3333, 0.1667, 0.1845], ["N", 0.5, 0.5, 0.1845], ["N", 0.6667, 0.8333, 0.1845], ["N", 0.5, 0.0, 0.1845], ["N", 0.6667, 0.3333, 0.1845], ["N", 0.8333, 0.6667, 0.1845], ["N", 0.8333, 0.1667, 0.1845], ["Ga", 0.0, 0.5, 0.2274], ["Ga", 0.1667, 0.8333, 0.2274], ["Ga", 0.0, 0.0, 0.2274], ["Ga", 0.1667, 0.3333, 0.2274], ["Ga", 0.3333, 0.6667, 0.2274], ["Ga", 0.3333, 0.1667, 0.2274], ["Ga", 0.5, 0.5, 0.2274], ["Ga", 0.6667, 0.8333, 0.2274], ["Ga", 0.5, 0.0, 0.2274], ["Ga", 0.6667, 0.3333, 0.2274], ["Ga", 0.8333, 0.6667, 0.2274], ["Ga", 0.8333, 0.1667, 0.2274], ["N", 0.1667, 0.6667, 0.2414], ["N", 0.3333, 1.0, 0.2414], ["N", 0.1667, 0.1667, 0.2414], ["N", 0.3333, 0.5, 0.2414], ["N", 0.5, 0.8333, 0.2414], ["N", 0.5, 0.3333, 0.2414], ["N", 0.6667, 0.6667, 0.2414], ["N", 0.8333, 1.0, 0.2414], ["N", 0.6667, 0.1667, 0.2414], ["N", 0.8333, 0.5, 0.2414], ["N", 0.0, 0.8333, 0.2414], ["N", 1.0, 0.3333, 0.2414], ["H", 0.3333, 1.0, 0.2637], ["H", 0.1667, 0.1667, 0.2637], ["H", 0.3333, 0.5, 0.2637], ["H", 0.5, 0.8333, 0.2637], ["H", 0.6667, 0.6667, 0.2637], ["H", 0.6667, 0.1667, 0.2637], ["H", 0.8333, 0.5, 0.2637], ["H", 0.0, 0.8333, 0.2637], ["H", 1.0, 0.3333, 0.2637], ["O", 0.3137, 0.5018, 0.7727], ["O", 0.5461, 0.0615, 0.8536], ["Ta", 0.7523, 0.0423, 0.753], ["Y", 0.7985, 0.8118, 0.8198], ["Ta", 0.9955, 0.993, 0.7459], ["N", 0.1387, 0.3048, 0.8547], ["O", 0.9565, 0.634, 0.7176], ["Y", 0.6066, 0.1206, 0.802], ["Y", 0.24, 0.33, 0.8055], ["O", 0.5853, 0.26, 0.9023], ["O", 0.6454, 0.8395, 0.6591], ["O", 0.3357, 0.1939, 0.9582], ["Ta", 0.6005, 0.7065, 0.933], ["Ta", 0.922, 0.6145, 0.8548], ["O", 0.6172, 0.8139, 0.8335], ["Y", 0.7992, 0.4546, 0.7444], ["N", 0.3425, 0.972, 0.8151], ["Y", 0.9725, 0.824, 0.9294], ["O", 0.6425, 0.0138, 0.7163], ["Ta", 0.6657, 0.1758, 0.9381], ["N", 0.8125, 0.1843, 0.9595], ["O", 0.7978, 0.2506, 0.8309], ["O", 0.1502, 0.3284, 0.9595], ["O", 0.9814, 0.9738, 0.6574], ["O", 0.0386, 0.7635, 0.8248], ["Y", 0.501, 0.8544, 0.8686], ["O", 0.68, 0.8342, 0.9627], ["O", 0.4432, 0.3362, 0.7845], ["N", 0.2584, 0.1556, 0.8261], ["N", 0.6404, 0.6269, 0.7842], ["O", 0.5152, 0.5296, 0.9587], ["Ta", 0.6966, 0.2541, 0.8706], ["N", 0.6541, 0.537, 0.7259], ["O", 0.3282, 0.8472, 0.8991], ["N", 0.0042, 0.4993, 0.6569], ["N", 0.4416, 0.4849, 0.8342], ["Ta", 0.343, 0.8522, 0.9389], ["O", 0.0025, 0.5008, 0.7649], ["O", 0.459, 0.4345, 0.6545], ["Ta", 0.5413, 0.1342, 0.7199], ["O", 0.7052, 0.3351, 0.6498], ["O", 0.1562, 0.3447, 0.6528], ["N", 0.8736, 0.8472, 0.716], ["O", 0.0405, 0.3139, 0.7949], ["O", 0.1668, 0.1849, 0.7614], ["O", 0.8331, 0.1688, 0.6551], ["Ta", 0.8491, 0.3293, 0.6745], ["O", 0.3237, 0.6428, 0.6542], ["Y", 0.4616, 0.8006, 0.6899], ["Y", 0.9728, 0.155, 0.9354], ["O", 0.2589, 0.7366, 0.7805], ["N", 0.507, 0.0146, 0.9555], ["Y", 0.2398, 0.5005, 0.9305], ["N", 0.327, 0.6872, 0.957], ["O", 0.7867, 0.6236, 0.6547], ["N", 0.7984, 0.2146, 0.7686], ["O", 0.7494, 0.7311, 0.9123], ["O", 0.9869, 0.7247, 0.8867], ["O", 0.648, 0.3216, 0.958], ["O", 0.7479, 0.4193, 0.7939], ["Ta", 0.0566, 0.4189, 0.869], ["O", 0.5593, 0.7334, 0.7305], ["O", 0.3408, 0.7269, 0.8351], ["Y", 0.9574, 0.7591, 0.6808], ["O", 0.5945, 0.9345, 0.7796], ["N", 0.4741, 0.9881, 0.6554], ["Y", 0.4253, 0.4387, 0.7447], ["Ta", 0.3335, 0.0044, 0.6727], ["Y", 0.2994, 0.0935, 0.7778], ["Ta", 0.1125, 0.1014, 0.8635], ["Y", 0.2734, 0.2677, 0.6756], ["O", 0.0213, 0.0533, 0.8996], ["N", 0.8407, 0.9166, 0.7719], ["Ta", 0.2147, 0.7698, 0.817], ["O", 0.257, 0.3902, 0.7108], ["N", 0.8714, 0.4279, 0.8749], ["Ta", 0.3438, 0.4337, 0.8697], ["O", 0.1822, 0.8497, 0.9558], ["O", 0.9959, 0.3629, 0.7025], ["O", 0.8718, 0.669, 0.9605], ["O", 0.9897, 0.9948, 0.9594], ["O", 0.0345, 0.3539, 0.9082], ["N", 0.7502, 0.5962, 0.8401], ["N", 0.7177, 0.308, 0.7066], ["Y", 0.4657, 0.709, 0.7967], ["O", 0.5411, 0.8101, 0.9114], ["O", 0.2417, 0.5518, 0.8798], ["Y", 0.0825, 0.3437, 0.745], ["Ta", 0.7108, 0.7181, 0.7423], ["Y", 0.1578, 0.7289, 0.7385], ["Ta", 0.9255, 0.3898, 0.8013], ["Y", 0.83, 0.9945, 0.6834], ["O", 0.3581, 0.9259, 0.7103], ["Y", 0.6244, 0.4341, 0.6801], ["O", 0.1637, 0.8376, 0.6572], ["O", 0.1303, 0.9226, 0.7511], ["O", 0.4344, 0.5221, 0.9071], ["Y", 0.473, 0.3402, 0.9304], ["O", 0.2834, 0.1144, 0.6473], ["O", 0.9676, 0.9948, 0.8397], ["Ta", 0.3699, 0.1026, 0.8474], ["O", 0.7344, 0.146, 0.899], ["N", 0.0434, 0.5318, 0.8316], ["N", 0.9337, 0.1135, 0.7277], ["N", 0.2467, 0.6341, 0.7098], ["Ta", 0.6061, 0.4734, 0.812], ["N", 0.5106, 0.1511, 0.7587], ["O", 0.3405, 0.2731, 0.8839], ["Ta", 0.1692, 0.5056, 0.6794], ["N", 0.4239, 0.1923, 0.6975], ["O", 0.5581, 0.283, 0.8397], ["O", 0.219, 0.0058, 0.8735]]}, "structure_after_r2scan": {"lattice_angstrom": [[9.567, 5.524, 0.0], [-9.567, 5.524, 0.0], [0.0, 0.0, 45.694]], "sites_fractional": [["Ga", 0.0003, 0.5016, 0.6168], ["Ga", 0.1668, 0.8316, 0.6145], ["Ga", 0.0057, 0.0028, 0.6164], ["Ga", 0.1634, 0.3355, 0.6122], ["Ga", 0.3337, 0.6623, 0.6147], ["Ga", 0.3354, 0.1621, 0.6085], ["Ga", 0.4906, 0.4874, 0.6161], ["Ga", 0.6622, 0.8277, 0.6176], ["Ga", 0.4998, 0.9953, 0.6147], ["Ga", 0.673, 0.3298, 0.6107], ["Ga", 0.8227, 0.6566, 0.6156], ["Ga", 0.8326, 0.1609, 0.614], ["N", 0.1671, 0.6651, 0.6012], ["N", 0.3324, 0.9917, 0.5984], ["N", 0.1669, 0.1679, 0.5995], ["N", 0.3333, 0.4978, 0.5995], ["N", 0.4998, 0.829, 0.6008], ["N", 0.5048, 0.3308, 0.599], ["N", 0.6583, 0.6598, 0.602], ["N", 0.8333, 0.9938, 0.6019], ["N", 0.6663, 0.1586, 0.5994], ["N", 0.8377, 0.5017, 0.5994], ["N", 0.9962, 0.8294, 0.6026], ["N", 0.9946, 0.3323, 0.6002], ["Ga", 0.1666, 0.6662, 0.558], ["Ga", 0.3334, 0.9975, 0.5564], ["Ga", 0.1653, 0.1666, 0.5569], ["Ga", 0.3342, 0.5003, 0.5572], ["Ga", 0.5004, 0.8327, 0.558], ["Ga", 0.5014, 0.3347, 0.5566], ["Ga", 0.6652, 0.666, 0.5586], ["Ga", 0.8329, 0.9985, 0.5583], ["Ga", 0.6664, 0.1648, 0.5569], ["Ga", 0.8354, 0.5015, 0.5572], ["Ga", 0.9992, 0.8327, 0.5585], ["Ga", 0.9987, 0.3338, 0.5575], ["N", 0.0, 0.5, 0.5432], ["N", 0.1667, 0.8333, 0.5432], ["N", 0.0, 0.0, 0.5432], ["N", 0.1667, 0.3333, 0.5432], ["N", 0.3333, 0.6667, 0.5432], ["N", 0.3333, 0.1667, 0.5432], ["N", 0.5, 0.5, 0.5432], ["N", 0.6667, 0.8333, 0.5432], ["N", 0.5, 0.0, 0.5432], ["N", 0.6667, 0.3333, 0.5432], ["N", 0.8333, 0.6667, 0.5432], ["N", 0.8333, 0.1667, 0.5432], ["Ga", 0.0, 0.5, 0.5004], ["Ga", 0.1667, 0.8333, 0.5004], ["Ga", 0.0, 0.0, 0.5004], ["Ga", 0.1667, 0.3333, 0.5004], ["Ga", 0.3333, 0.6667, 0.5004], ["Ga", 0.3333, 0.1667, 0.5004], ["Ga", 0.5, 0.5, 0.5004], ["Ga", 0.6667, 0.8333, 0.5004], ["Ga", 0.5, 0.0, 0.5004], ["Ga", 0.6667, 0.3333, 0.5004], ["Ga", 0.8333, 0.6667, 0.5004], ["Ga", 0.8333, 0.1667, 0.5004], ["N", 0.1667, 0.6667, 0.4863], ["N", 0.3333, 1.0, 0.4863], ["N", 0.1667, 0.1667, 0.4863], ["N", 0.3333, 0.5, 0.4863], ["N", 0.5, 0.8333, 0.4863], ["N", 0.5, 0.3333, 0.4863], ["N", 0.6667, 0.6667, 0.4863], ["N", 0.8333, 1.0, 0.4863], ["N", 0.6667, 0.1667, 0.4863], ["N", 0.8333, 0.5, 0.4863], ["N", 0.0, 0.8333, 0.4863], ["N", 1.0, 0.3333, 0.4863], ["Ga", 0.1667, 0.6667, 0.4435], ["Ga", 0.3333, 1.0, 0.4435], ["Ga", 0.1667, 0.1667, 0.4435], ["Ga", 0.3333, 0.5, 0.4435], ["Ga", 0.5, 0.8333, 0.4435], ["Ga", 0.5, 0.3333, 0.4435], ["Ga", 0.6667, 0.6667, 0.4435], ["Ga", 0.8333, 1.0, 0.4435], ["Ga", 0.6667, 0.1667, 0.4435], ["Ga", 0.8333, 0.5, 0.4435], ["Ga", 0.0, 0.8333, 0.4435], ["Ga", 1.0, 0.3333, 0.4435], ["N", 0.0, 0.5, 0.4295], ["N", 0.1667, 0.8333, 0.4295], ["N", 0.0, 0.0, 0.4295], ["N", 0.1667, 0.3333, 0.4295], ["N", 0.3333, 0.6667, 0.4295], ["N", 0.3333, 0.1667, 0.4295], ["N", 0.5, 0.5, 0.4295], ["N", 0.6667, 0.8333, 0.4295], ["N", 0.5, 0.0, 0.4295], ["N", 0.6667, 0.3333, 0.4295], ["N", 0.8333, 0.6667, 0.4295], ["N", 0.8333, 0.1667, 0.4295], ["Ga", 0.0, 0.5, 0.3867], ["Ga", 0.1667, 0.8333, 0.3867], ["Ga", 0.0, 0.0, 0.3867], ["Ga", 0.1667, 0.3333, 0.3867], ["Ga", 0.3333, 0.6667, 0.3867], ["Ga", 0.3333, 0.1667, 0.3867], ["Ga", 0.5, 0.5, 0.3867], ["Ga", 0.6667, 0.8333, 0.3867], ["Ga", 0.5, 0.0, 0.3867], ["Ga", 0.6667, 0.3333, 0.3867], ["Ga", 0.8333, 0.6667, 0.3867], ["Ga", 0.8333, 0.1667, 0.3867], ["N", 0.1667, 0.6667, 0.3727], ["N", 0.3333, 1.0, 0.3727], ["N", 0.1667, 0.1667, 0.3727], ["N", 0.3333, 0.5, 0.3727], ["N", 0.5, 0.8333, 0.3727], ["N", 0.5, 0.3333, 0.3727], ["N", 0.6667, 0.6667, 0.3727], ["N", 0.8333, 1.0, 0.3727], ["N", 0.6667, 0.1667, 0.3727], ["N", 0.8333, 0.5, 0.3727], ["N", 0.0, 0.8333, 0.3727], ["N", 1.0, 0.3333, 0.3727], ["H", 0.3333, 1.0, 0.3503], ["H", 0.1667, 0.1667, 0.3503], ["H", 0.3333, 0.5, 0.3503], ["H", 0.5, 0.8333, 0.3503], ["H", 0.6667, 0.6667, 0.3503], ["H", 0.6667, 0.1667, 0.3503], ["H", 0.8333, 0.5, 0.3503], ["H", 0.0, 0.8333, 0.3503], ["H", 1.0, 0.3333, 0.3503], ["Ga", 0.9999, 0.5017, 0.0067], ["Ga", 0.1648, 0.8388, 0.9984], ["Ga", 0.9986, 0.0033, 0.9991], ["Ga", 0.1701, 0.3353, 0.9999], ["Ga", 0.3325, 0.672, 0.9998], ["Ga", 0.3318, 0.1694, 0.9969], ["Ga", 0.5001, 0.5051, 0.999], ["Ga", 0.6677, 0.8377, 0.002], ["Ga", 0.5024, 0.0033, 0.9992], ["Ga", 0.6636, 0.3317, 0.9993], ["Ga", 0.8289, 0.6716, 0.9963], ["Ga", 0.8321, 0.169, 0.0004], ["N", 0.1642, 0.6721, 0.0142], ["N", 0.3332, 0.0022, 0.0127], ["N", 0.1672, 0.168, 0.0139], ["N", 0.3343, 0.5054, 0.0136], ["N", 0.4994, 0.8368, 0.0145], ["N", 0.5004, 0.3377, 0.0129], ["N", 0.6665, 0.668, 0.0142], ["N", 0.8346, 0.0048, 0.0149], ["N", 0.6652, 0.1689, 0.0147], ["N", 0.8312, 0.5032, 0.012], ["N", 0.9973, 0.8334, 0.0125], ["N", 0.002, 0.336, 0.0146], ["Ga", 0.1682, 0.6694, 0.0573], ["Ga", 0.3337, 0.001, 0.0558], ["Ga", 0.1672, 0.1664, 0.0562], ["Ga", 0.334, 0.5007, 0.0564], ["Ga", 0.5001, 0.8343, 0.0568], ["Ga", 0.4991, 0.3336, 0.0558], ["Ga", 0.6665, 0.6663, 0.0565], ["Ga", 0.8341, 0.0007, 0.057], ["Ga", 0.6659, 0.1664, 0.0569], ["Ga", 0.8308, 0.5007, 0.0566], ["Ga", 0.9994, 0.8332, 0.0557], ["Ga", 0.0005, 0.3319, 0.0575], ["N", 0.0, 0.5, 0.0708], ["N", 0.1667, 0.8333, 0.0708], ["N", 0.0, 0.0, 0.0708], ["N", 0.1667, 0.3333, 0.0708], ["N", 0.3333, 0.6667, 0.0708], ["N", 0.3333, 0.1667, 0.0708], ["N", 0.5, 0.5, 0.0708], ["N", 0.6667, 0.8333, 0.0708], ["N", 0.5, 0.0, 0.0708], ["N", 0.6667, 0.3333, 0.0708], ["N", 0.8333, 0.6667, 0.0708], ["N", 0.8333, 0.1667, 0.0708], ["Ga", 0.0, 0.5, 0.1137], ["Ga", 0.1667, 0.8333, 0.1137], ["Ga", 0.0, 0.0, 0.1137], ["Ga", 0.1667, 0.3333, 0.1137], ["Ga", 0.3333, 0.6667, 0.1137], ["Ga", 0.3333, 0.1667, 0.1137], ["Ga", 0.5, 0.5, 0.1137], ["Ga", 0.6667, 0.8333, 0.1137], ["Ga", 0.5, 0.0, 0.1137], ["Ga", 0.6667, 0.3333, 0.1137], ["Ga", 0.8333, 0.6667, 0.1137], ["Ga", 0.8333, 0.1667, 0.1137], ["N", 0.1667, 0.6667, 0.1277], ["N", 0.3333, 1.0, 0.1277], ["N", 0.1667, 0.1667, 0.1277], ["N", 0.3333, 0.5, 0.1277], ["N", 0.5, 0.8333, 0.1277], ["N", 0.5, 0.3333, 0.1277], ["N", 0.6667, 0.6667, 0.1277], ["N", 0.8333, 1.0, 0.1277], ["N", 0.6667, 0.1667, 0.1277], ["N", 0.8333, 0.5, 0.1277], ["N", 0.0, 0.8333, 0.1277], ["N", 1.0, 0.3333, 0.1277], ["Ga", 0.1667, 0.6667, 0.1705], ["Ga", 0.3333, 1.0, 0.1705], ["Ga", 0.1667, 0.1667, 0.1705], ["Ga", 0.3333, 0.5, 0.1705], ["Ga", 0.5, 0.8333, 0.1705], ["Ga", 0.5, 0.3333, 0.1705], ["Ga", 0.6667, 0.6667, 0.1705], ["Ga", 0.8333, 1.0, 0.1705], ["Ga", 0.6667, 0.1667, 0.1705], ["Ga", 0.8333, 0.5, 0.1705], ["Ga", 0.0, 0.8333, 0.1705], ["Ga", 1.0, 0.3333, 0.1705], ["N", 0.0, 0.5, 0.1845], ["N", 0.1667, 0.8333, 0.1845], ["N", 0.0, 0.0, 0.1845], ["N", 0.1667, 0.3333, 0.1845], ["N", 0.3333, 0.6667, 0.1845], ["N", 0.3333, 0.1667, 0.1845], ["N", 0.5, 0.5, 0.1845], ["N", 0.6667, 0.8333, 0.1845], ["N", 0.5, 0.0, 0.1845], ["N", 0.6667, 0.3333, 0.1845], ["N", 0.8333, 0.6667, 0.1845], ["N", 0.8333, 0.1667, 0.1845], ["Ga", 0.0, 0.5, 0.2274], ["Ga", 0.1667, 0.8333, 0.2274], ["Ga", 0.0, 0.0, 0.2274], ["Ga", 0.1667, 0.3333, 0.2274], ["Ga", 0.3333, 0.6667, 0.2274], ["Ga", 0.3333, 0.1667, 0.2274], ["Ga", 0.5, 0.5, 0.2274], ["Ga", 0.6667, 0.8333, 0.2274], ["Ga", 0.5, 0.0, 0.2274], ["Ga", 0.6667, 0.3333, 0.2274], ["Ga", 0.8333, 0.6667, 0.2274], ["Ga", 0.8333, 0.1667, 0.2274], ["N", 0.1667, 0.6667, 0.2414], ["N", 0.3333, 1.0, 0.2414], ["N", 0.1667, 0.1667, 0.2414], ["N", 0.3333, 0.5, 0.2414], ["N", 0.5, 0.8333, 0.2414], ["N", 0.5, 0.3333, 0.2414], ["N", 0.6667, 0.6667, 0.2414], ["N", 0.8333, 1.0, 0.2414], ["N", 0.6667, 0.1667, 0.2414], ["N", 0.8333, 0.5, 0.2414], ["N", 0.0, 0.8333, 0.2414], ["N", 1.0, 0.3333, 0.2414], ["H", 0.3333, 1.0, 0.2637], ["H", 0.1667, 0.1667, 0.2637], ["H", 0.3333, 0.5, 0.2637], ["H", 0.5, 0.8333, 0.2637], ["H", 0.6667, 0.6667, 0.2637], ["H", 0.6667, 0.1667, 0.2637], ["H", 0.8333, 0.5, 0.2637], ["H", 0.0, 0.8333, 0.2637], ["H", 1.0, 0.3333, 0.2637], ["O", 0.3533, 0.4965, 0.7725], ["O", 0.5724, 0.0439, 0.8559], ["Ta", 0.7686, 0.0245, 0.7516], ["Y", 0.8354, 0.8099, 0.8209], ["Ta", 0.0174, 0.9765, 0.745], ["N", 0.1758, 0.3036, 0.8557], ["O", 0.9668, 0.6117, 0.7232], ["Y", 0.6341, 0.1055, 0.8028], ["Y", 0.2733, 0.3279, 0.8059], ["O", 0.6144, 0.2502, 0.9033], ["O", 0.6567, 0.8353, 0.6582], ["O", 0.345, 0.1867, 0.9579], ["Ta", 0.6538, 0.7065, 0.9341], ["Ta", 0.9485, 0.6039, 0.8578], ["O", 0.6535, 0.8065, 0.836], ["Y", 0.8093, 0.4283, 0.7463], ["N", 0.3753, 0.9681, 0.8157], ["Y", 0.9948, 0.8538, 0.9266], ["O", 0.6558, 0.0141, 0.7161], ["Ta", 0.6767, 0.1637, 0.9381], ["N", 0.8282, 0.1857, 0.9599], ["O", 0.8222, 0.235, 0.8314], ["O", 0.172, 0.3427, 0.9601], ["O", 0.0271, 0.0328, 0.6568], ["O", 0.0781, 0.7558, 0.8301], ["Y", 0.5423, 0.8411, 0.8733], ["O", 0.6755, 0.8345, 0.9625], ["O", 0.4733, 0.3301, 0.785], ["N", 0.2936, 0.1535, 0.8278], ["N", 0.683, 0.6268, 0.7846], ["O", 0.5023, 0.5208, 0.9576], ["Ta", 0.7282, 0.2441, 0.8707], ["N", 0.655, 0.5191, 0.7255], ["O", 0.3523, 0.8362, 0.9009], ["N", 0.0068, 0.5064, 0.6598], ["N", 0.4795, 0.484, 0.833], ["Ta", 0.3385, 0.8504, 0.9401], ["O", 0.0209, 0.4873, 0.7671], ["O", 0.4511, 0.4226, 0.6545], ["Ta", 0.5475, 0.1247, 0.7207], ["O", 0.7133, 0.3315, 0.65], ["O", 0.1603, 0.3521, 0.6523], ["N", 0.9071, 0.8289, 0.7153], ["O", 0.0696, 0.3058, 0.796], ["O", 0.1977, 0.1831, 0.7598], ["O", 0.8379, 0.161, 0.6561], ["Ta", 0.8527, 0.3204, 0.6755], ["O", 0.3277, 0.6433, 0.6552], ["Y", 0.4786, 0.8047, 0.6898], ["Y", 0.9993, 0.1762, 0.9343], ["O", 0.2888, 0.7223, 0.7833], ["N", 0.5117, 0.007, 0.9562], ["Y", 0.3073, 0.5251, 0.9325], ["N", 0.3098, 0.6867, 0.9595], ["O", 0.7916, 0.6205, 0.6558], ["N", 0.8281, 0.1985, 0.7681], ["O", 0.7932, 0.809, 0.9077], ["O", 0.9963, 0.7109, 0.8907], ["O", 0.6581, 0.3125, 0.9584], ["O", 0.7688, 0.3996, 0.7952], ["Ta", 0.1119, 0.4265, 0.8697], ["O", 0.6185, 0.7647, 0.7276], ["O", 0.3825, 0.732, 0.8384], ["Y", 0.9738, 0.7021, 0.6819], ["O", 0.6209, 0.9202, 0.7807], ["N", 0.4825, 0.9855, 0.6561], ["Y", 0.4226, 0.3958, 0.7423], ["Ta", 0.3425, 0.003, 0.6735], ["Y", 0.3249, 0.0866, 0.7794], ["Ta", 0.1511, 0.1047, 0.865], ["Y", 0.2432, 0.2401, 0.674], ["O", 0.0647, 0.0664, 0.902], ["N", 0.8683, 0.9082, 0.7714], ["Ta", 0.2536, 0.7676, 0.8196], ["O", 0.2548, 0.3832, 0.7089], ["N", 0.9027, 0.4158, 0.8759], ["Ta", 0.3995, 0.4388, 0.8704], ["O", 0.1734, 0.8498, 0.9562], ["O", 0.001, 0.3628, 0.7042], ["O", 0.8132, 0.6809, 0.9559], ["O", 0.996, 0.0056, 0.9595], ["O", 0.086, 0.3806, 0.9094], ["N", 0.784, 0.5882, 0.8405], ["N", 0.7203, 0.2964, 0.7064], ["Y", 0.4988, 0.6973, 0.799], ["O", 0.5154, 0.7342, 0.916], ["O", 0.3068, 0.5511, 0.8804], ["Y", 0.082, 0.3163, 0.7455], ["Ta", 0.7364, 0.7042, 0.7407], ["Y", 0.1705, 0.7119, 0.7437], ["Ta", 0.9561, 0.3814, 0.8038], ["Y", 0.8462, 0.9745, 0.6831], ["O", 0.3725, 0.9247, 0.7107], ["Y", 0.6151, 0.4175, 0.6795], ["O", 0.17, 0.8429, 0.6572], ["O", 0.151, 0.9085, 0.7555], ["O", 0.5284, 0.5196, 0.9022], ["Y", 0.4942, 0.3277, 0.93], ["O", 0.3203, 0.1281, 0.6478], ["O", 0.0007, 0.9926, 0.8426], ["Ta", 0.4021, 0.0948, 0.8488], ["O", 0.7563, 0.1291, 0.901], ["N", 0.0767, 0.5218, 0.8334], ["N", 0.9506, 0.0948, 0.726], ["N", 0.2651, 0.639, 0.7109], ["Ta", 0.641, 0.472, 0.8105], ["N", 0.5353, 0.1419, 0.7602], ["O", 0.361, 0.2634, 0.8859], ["Ta", 0.1807, 0.5039, 0.6821], ["N", 0.4207, 0.1861, 0.7015], ["O", 0.5902, 0.2712, 0.8432], ["O", 0.2518, 0.0018, 0.8755]]}, "definitions": "The barrier for holes is the channel's valence edge less the insulator's, and that for electrons is the insulator's conduction edge less the channel's. By our own rule, the glass's valence edge passes over one filled level for every 20 anions, which in oxides usually puts it 0.2 to 0.7 eV under the highest, and with nitrogen can put it further. Its conduction edge passes over up to as many empty levels that are spread over fewer than ten atoms.", "run_times": ["r²SCAN and HSE06 on the channel's crystal (4 atoms): 11 s on 16 vCPUs (Intel Xeon).", "melt, quench and vibrations of the glass with PET-MAD, 6 runs (104 atoms): 2,292 to 4,140 s each on 4 vCPUs (AMD EPYC).", "r²SCAN relaxation of the glass in the DFT code, 6 runs (104 atoms): 187 to 1,964 s each on 16 vCPUs (AMD EPYC, Intel Xeon).", "levels of the glass in the DFT code, once with HSE06 and twice with dielectric-dependent PBE0, 6 runs (104 atoms): 296 to 959 s each on 16 vCPUs (AMD EPYC, Intel Xeon).", "melt and quench of the insulator on the channel with PET-MAD, 10 runs (280 atoms): 1,404 to 2,167 s each on 16 vCPUs (AMD EPYC).", "r²SCAN relaxation of the stack in the DFT code, 10 runs (370 atoms): 346 to 1,649 s each on 16 vCPUs (AMD EPYC, Intel Xeon)."]}